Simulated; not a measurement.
{"formula": "YSc5N6", "space_group": "C2/m", "property": "point defect", "of": {"defect": "Pm on Y's site"}, "method": {"name": "HSE06 supercell at one k-point, with the atoms held where r²SCAN left them after a search in PBEsol, and corrected for its size, with the 4f electrons of Pm held in the core, as many as Pm³⁺ has", "program": "VASP 6.6.1, with our DFT code for the band gap and the permittivities, and pydefect 0.10.1 for the correction", "known_error": "This sort of defect wasn't checked systematically, but donors' levels deeper than 0.1 eV were 0.3 eV from measured ones on average, and anion vacancies' 0.5 eV; any level at which the 4f shell of Pm gains or loses an electron is missing, and so is any charge that needs one."}, "notes": ["Charges from +2 to −2 were calculated, in a supercell of 72 atoms whose images lie 9.7 Å apart. There, at one mean-value k-point, away from Γ, VASP relaxed 14 defect structures with PBEsol, and then, with r²SCAN, the best at each charge that the defect held. A relaxation stops, often at its first step in the second functional, once it is predicted to gain under 4 meV more in the first or 8 meV in the second, and that gain is counted. One that runs out of steps may have up to 50 meV left. The size correction (after Kumagai and Oba) uses a static permittivity of 61 to 68 by axis.", "VASP then ran HSE06 on one of the defect's structures and on the perfect cell, with the atoms held. Those are the states that were stable in r²SCAN or might become so, and the hybrid hasn't tested any other charge. The valence-band top is the perfect cell's highest level, moved by r²SCAN's step from its k-point to the true top, and the gap of 1.0 eV is HSE06's by our DFT code.", "The 4f electrons of Pm are held in the core, so any band edge, level or trapping that they would bring is left out.", "An electron that might trap itself beside it wasn't sought. Only the nearest neighbours are listed, so longer bonds may be left out."], "caution": "The crystal's structure or ground state is in some doubt; see the notes after the results.", "values": {"host_band_gap_eV": 0.95, "stable_charges": [0], "transition_levels": []}, "structure": {"cell": {"a": 5.6, "b": 9.701, "c": 5.595, "beta": 109.46}, "sites": [["Y", "2a", 0, 0, 0], ["Sc", "2d", 0, 0.5, 0.5], ["Sc", "4g", 0, 0.3337, 0], ["Sc", "4h", 0, 0.1689, 0.5], ["N", "4i", 0.2582, 0, 0.7446], ["N", "8j", 0.2434, 0.3284, 0.7453]], "relaxed_in": "r²SCAN", "starting_structure": "a calculated one from the Alexandria database"}, "ground_state": {"method": "r²SCAN", "program": "our DFT code", "energy_above_hull_meV_per_atom": 39, "magnetic_order": "none"}, "notes_on_the_results": {"notes": ["The defect is neutral at every Fermi level, with no level found in the gap. No positive state was found to be stable in the gap. No negative state was found to be stable in the gap.", "Counting from the valence-band top, the study from r²SCAN's energies, in the same gap, has no level in the gap.", "At a charge of 0, it has 6 N at 2.39 Å, where Y had 6 N at 2.35 Å.", "The remaining notes are on the crystal's structure and ground state.", "In r²SCAN, a gap as narrow as this crystal's is often half the real one, or less."]}, "run_times": {"this_property": ["Our DFT code, r²SCAN single point (12 atoms, 4×4×4 k-mesh): 7 s on 4 vCPUs (Intel Xeon 6975P-C).", "Our DFT code, HSE06 single point with band energies (12 atoms, 5×5×5 k-mesh, bands at 2 k-points): 1.9 min on 16 vCPUs (Intel Xeon).", "Our DFT code, r²SCAN single point with band energies (12 atoms, 135 k-points, bands at 4 k-points): 12 s on 4 vCPUs (Intel Xeon 6975P-C).", "Our DFT code, r²SCAN DFPT Γ-point phonons, permittivity and Born charges with their ground state (12 atoms, 180 k-points, 8×8×8 k-mesh for the density and further k-points of its own for the field's response): 1.9 min on 16 vCPUs (AMD EPYC).", "pydefect, finite-size charge corrections, 11 runs: 2 to 3 s each on 4 vCPUs (AMD EPYC), summing to 31 s.", "Its runs, timed or not, include those on the perfect crystal, and the semilocal search for the defect's structures."]}}